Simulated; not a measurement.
{"series": "H on the dangling bonds in a stack of SiO₂ on Si(001) (model 4)", "what_changes": "the site", "about": "These values are gathered from the members' own records, and the series may have further members that aren't given here. A pair of members is compared in the methods that have both. The methods disagree on it if two put it in opposite orders, each by more than any stated margin, and it's otherwise too close to tell if one is within that margin. Signs are counted likewise. A percentage is null where the mean size is within the margin. Agreement between methods doesn't show that they're right.", "quantities": [{"quantity": "the binding energy against the free atoms or radicals, in eV, with the Fermi level at mid-gap in Si", "methods_and_checks": ["Plane-wave PAW DFT, with waves that fade out about a cutoff of 510 eV and end at 561, the one k-point (¼, ¼, ¼) and 0.01 eV of Gaussian smearing. The meta-GGA r²SCAN and the screened hybrid HSE06 each relaxed all the atoms, at a fixed lattice. The learned potential PET-MAD proposed the forms. Each defect is in its lowest held charge, and a group such as OH is whole unless a note says otherwise. A layer's band edges are calculated apart, in the same functional on a k-mesh, and lined up by the potential at its inner atoms. They are the bulk material's, and lack a thin layer's confinement, though a monolayer's are those of the lone sheet. A crystal's have r²SCAN's shift from spin–orbit coupling, which nothing else has, and a glass's lie in the tails of its bands. Against 10 measured activation energies of H₂'s reaction with dangling bonds and of the H's loss, with zero-point terms, HSE06 was 0.35 eV off on average (16% of their size). That missed our marks, but beat predicting no change between like cases. The others' mean misses were: HISS 0.36 eV (17%), r²SCAN 0.39 eV (18%). At the Si and Ge of a channel, its barriers counted from H₂ in the gas were on average 0.33 eV too low (21%), and its energies to free an H atom 0.48 eV too high (18%). Some of the measured barriers count from H₂ dissolved in the oxide, which could move that first error by 0.1 eV (6%) either way. Those are all in Si, SiGe, SiC or SiO₂, and no other material's, passivant's or step's energy was checked. r²SCAN's anharmonic X–H stretches were on average 2.6% from 12 measured ones, some of them on free surfaces. That failed our check, as it did no better between like cases than predicting no change. Against 10 measured levels of dangling bonds at Si and SiC under SiO₂, HSE06 was 0.58 eV off on average (28% of the gap). That failed our check, as it did no better between like cases than predicting no change. On Si its +1/0 levels were on average 0.31 eV too low (28%), and its 0/−1 levels 0.13 eV too high (12%). On SiC those of a C adatom over a second-layer C, which may not be the measured centre, were 2.01 eV too high (62%). Against 46 measured levels of main-group defects in bulk crystals, placed in the middle of such stacks' channels, HSE06 gave a value for 43, and was 0.13 eV off on average (7% of the gap). That missed our marks, but beat predicting no change between like cases. Against 24 measured levels of transition metals placed likewise, HSE06 was 0.18 eV off on average (13% of the gap). That passed our check. Against 9 measured levels in insulators, which are less surely assigned, HSE06 gave a value for 7, and was 0.54 eV off on average (8% of the insulator's calculated gap), mostly too low. That missed our marks, but beat predicting no change between like cases. Against 36 measured valence offsets at insulators, HSE06 was 0.73 eV off on average (36% of their size), mostly too low. That missed our marks, but beat predicting no change between like cases. HSE06's isotropic hyperfine couplings were a median of 22% from 9 measured ones. That missed our marks, but beat predicting no change between like cases. For SiO₂ on Si(001) (model 4), the HSE06 barrier for holes from Si into amorphous SiO₂, as a mean over its interfaces, is 0.81 eV (18%) under the median of 4 laboratories' measurements. For SiO₂ on Si(001) (model 4), the HSE06 barrier for electrons from the valence edge of Si into amorphous SiO₂, as a mean over its interfaces, is 0.43 eV (10%) under the median of 2 laboratories' measurements."], "members": [{"member": "a dangling bond on O, backed by one Si, at H126, 7.4 Å into the amorphous SiO₂ from interface 1, Si(001) under SiO₂", "note": "At mid-gap HSE06 has the charge −1 when bare, and 0 with the passivant.", "HSE06": 4.98, "HISS": 5.16, "r²SCAN": 4.84}, {"member": "a dangling bond on O, backed by one Si, at H130, 3.4 Å into the amorphous SiO₂ from interface 2, Si(001) under SiO₂", "note": "At mid-gap HSE06 has the charge −1 when bare, and 0 with the passivant.", "HSE06": 3.98, "HISS": 4.02, "r²SCAN": 3.92}, {"member": "a dangling bond on Si, backed by three O, at H124, 3.8 Å into the amorphous SiO₂ from interface 1, Si(001) under SiO₂", "note": "At mid-gap HSE06 has the charge +1 when bare, and 0 with the passivant.", "HSE06": 3.57, "HISS": 3.59, "r²SCAN": 3.8}, {"member": "a dangling bond on Si, backed by three O, at H128, 3.3 Å into the amorphous SiO₂ from interface 1, Si(001) under SiO₂", "note": "At mid-gap HSE06 has the charge +1 when bare, and 0 with the passivant.", "HSE06": 3.97, "HISS": 4.05, "r²SCAN": 4.15}], "agreement": {"margin": 0.05, "all methods": {"on_each_member's_sign": {"agree": 4, "disagree": 0}, "on_each_pair's_order": {"agree": 5, "disagree": 0, "too_close_to_tell": 1}}, "HISS against HSE06": {"on_each_member's_sign": {"agree": 4, "disagree": 0}, "on_each_pair's_order": {"agree": 5, "disagree": 0, "too_close_to_tell": 1}, "mean_difference": 0.08, "mean_absolute_difference_as_percent_of_the_mean_size": 1.9, "mean_absolute_difference_in_changes_between_members_as_percent_of_their_mean_size": 12.3}, "r²SCAN against HSE06": {"on_each_member's_sign": {"agree": 4, "disagree": 0}, "on_each_pair's_order": {"agree": 5, "disagree": 0, "too_close_to_tell": 1}, "mean_difference": 0.0525, "mean_absolute_difference_as_percent_of_the_mean_size": 3.7, "mean_absolute_difference_in_changes_between_members_as_percent_of_their_mean_size": 31.8}}}, {"quantity": "the energy that passivation takes up, in eV, with atoms exchanged with their elements and the Fermi level at mid-gap in Si", "methods_and_checks": ["Plane-wave PAW DFT, with waves that fade out about a cutoff of 510 eV and end at 561, the one k-point (¼, ¼, ¼) and 0.01 eV of Gaussian smearing. The meta-GGA r²SCAN and the screened hybrid HSE06 each relaxed all the atoms, at a fixed lattice. The learned potential PET-MAD proposed the forms. Each defect is in its lowest held charge, and a group such as OH is whole unless a note says otherwise. A layer's band edges are calculated apart, in the same functional on a k-mesh, and lined up by the potential at its inner atoms. They are the bulk material's, and lack a thin layer's confinement, though a monolayer's are those of the lone sheet. A crystal's have r²SCAN's shift from spin–orbit coupling, which nothing else has, and a glass's lie in the tails of its bands. Against 10 measured activation energies of H₂'s reaction with dangling bonds and of the H's loss, with zero-point terms, HSE06 was 0.35 eV off on average (16% of their size). That missed our marks, but beat predicting no change between like cases. The others' mean misses were: HISS 0.36 eV (17%), r²SCAN 0.39 eV (18%). At the Si and Ge of a channel, its barriers counted from H₂ in the gas were on average 0.33 eV too low (21%), and its energies to free an H atom 0.48 eV too high (18%). Some of the measured barriers count from H₂ dissolved in the oxide, which could move that first error by 0.1 eV (6%) either way. Those are all in Si, SiGe, SiC or SiO₂, and no other material's, passivant's or step's energy was checked. r²SCAN's anharmonic X–H stretches were on average 2.6% from 12 measured ones, some of them on free surfaces. That failed our check, as it did no better between like cases than predicting no change. Against 10 measured levels of dangling bonds at Si and SiC under SiO₂, HSE06 was 0.58 eV off on average (28% of the gap). That failed our check, as it did no better between like cases than predicting no change. On Si its +1/0 levels were on average 0.31 eV too low (28%), and its 0/−1 levels 0.13 eV too high (12%). On SiC those of a C adatom over a second-layer C, which may not be the measured centre, were 2.01 eV too high (62%). Against 46 measured levels of main-group defects in bulk crystals, placed in the middle of such stacks' channels, HSE06 gave a value for 43, and was 0.13 eV off on average (7% of the gap). That missed our marks, but beat predicting no change between like cases. Against 24 measured levels of transition metals placed likewise, HSE06 was 0.18 eV off on average (13% of the gap). That passed our check. Against 9 measured levels in insulators, which are less surely assigned, HSE06 gave a value for 7, and was 0.54 eV off on average (8% of the insulator's calculated gap), mostly too low. That missed our marks, but beat predicting no change between like cases. Against 36 measured valence offsets at insulators, HSE06 was 0.73 eV off on average (36% of their size), mostly too low. That missed our marks, but beat predicting no change between like cases. HSE06's isotropic hyperfine couplings were a median of 22% from 9 measured ones. That missed our marks, but beat predicting no change between like cases. For SiO₂ on Si(001) (model 4), the HSE06 barrier for holes from Si into amorphous SiO₂, as a mean over its interfaces, is 0.81 eV (18%) under the median of 4 laboratories' measurements. For SiO₂ on Si(001) (model 4), the HSE06 barrier for electrons from the valence edge of Si into amorphous SiO₂, as a mean over its interfaces, is 0.43 eV (10%) under the median of 2 laboratories' measurements."], "members": [{"member": "a dangling bond on O, backed by one Si, at H126, 7.4 Å into the amorphous SiO₂ from interface 1, Si(001) under SiO₂", "note": "At mid-gap HSE06 has the charge −1 when bare, and 0 with the passivant.", "HSE06": -2.72, "HISS": -2.9, "r²SCAN": -2.5}, {"member": "a dangling bond on O, backed by one Si, at H130, 3.4 Å into the amorphous SiO₂ from interface 2, Si(001) under SiO₂", "note": "At mid-gap HSE06 has the charge −1 when bare, and 0 with the passivant.", "HSE06": -1.72, "HISS": -1.75, "r²SCAN": -1.59}, {"member": "a dangling bond on Si, backed by three O, at H124, 3.8 Å into the amorphous SiO₂ from interface 1, Si(001) under SiO₂", "note": "At mid-gap HSE06 has the charge +1 when bare, and 0 with the passivant.", "HSE06": -1.31, "HISS": -1.33, "r²SCAN": -1.47}, {"member": "a dangling bond on Si, backed by three O, at H128, 3.3 Å into the amorphous SiO₂ from interface 1, Si(001) under SiO₂", "note": "At mid-gap HSE06 has the charge +1 when bare, and 0 with the passivant.", "HSE06": -1.7, "HISS": -1.79, "r²SCAN": -1.82}], "agreement": {"margin": 0.05, "all methods": {"on_each_member's_sign": {"agree": 4, "disagree": 0}, "on_each_pair's_order": {"agree": 5, "disagree": 0, "too_close_to_tell": 1}}, "HISS against HSE06": {"on_each_member's_sign": {"agree": 4, "disagree": 0}, "on_each_pair's_order": {"agree": 5, "disagree": 0, "too_close_to_tell": 1}, "mean_difference": -0.08, "mean_absolute_difference_as_percent_of_the_mean_size": 4.3, "mean_absolute_difference_in_changes_between_members_as_percent_of_their_mean_size": 12.7}, "r²SCAN against HSE06": {"on_each_member's_sign": {"agree": 4, "disagree": 0}, "on_each_pair's_order": {"agree": 5, "disagree": 0, "too_close_to_tell": 1}, "mean_difference": 0.0175, "mean_absolute_difference_as_percent_of_the_mean_size": 8.5, "mean_absolute_difference_in_changes_between_members_as_percent_of_their_mean_size": 32.7}}}]}